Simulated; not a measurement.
{"material": "amorphous Sc₀.₇Mg₀.₃O₀.₈₂N₀.₃₅ on monolayer WS₂", "family": "amorphous insulators on monolayer channels", "design": {"channel": "WS2", "host": "Sc", "guest": "Mg", "share": 0.3, "nitrogen": 0.3}, "what": "one periodic stack of partly crystallised Sc₀.₇Mg₀.₃O₀.₈₂N₀.₃₅ and monolayer WS₂, with two interfaces", "formula": "Mg18Sc42W12H8N22O52S24", "method": "A stack is periodic, with one perfect trigonal prismatic sheet of 12 formula units between the two faces of a film of the insulator. The film was melted and quenched alone by the learned potential PET-MAD, with every mass set to 25 u, and four hydrogens on each face, which extra anions balance (two H₂O in an oxide). Restraints kept it within 21 Å, the anions apart, and each hydrogen on an anion near its face. That potential, with D3's dispersion, laid the sheet on the film and set the stack's height. Then r²SCAN+rVV10 relaxed its atoms for up to about eight steps at Γ, and r²SCAN at one other k-point lined up the sheet and the film's middle by the potentials at their atoms. The insulator's edges are medians over 6 cells of the glass alone, which PET-MAD quenched and r²SCAN relaxed. They are from PBE0 with 1/ε∞ of exact exchange, in one snapshot of PET-MAD's zero-point and 300 K vibrations. The sheet is cut from the 2H crystal, as r²SCAN+rVV10 relaxes that. Its edges are the free sheet's in HSE06, each moved as spin–orbit coupling moves r²SCAN's. The code is our DFT code, but for the crystal, the spin–orbit shifts and the glass's ε∞, which are VASP's.", "check_against_measurements": {"summary": "This method failed its check, against 20 barriers for holes by photoemission on MoS₂ and WS₂ of one or more layers. A change of insulator was 1.31 eV off (root mean square), where 0.5 was allowed and predicting no change gives 1.28. The values were 1.0 eV off, and the worst, one each of TiO₂ and ZnO, 2.5 eV. Three changes of channel on silica were 0.95 eV off, against 0.57. Six conduction edges by internal photoemission were from 0.4 eV too low to 1.4 eV too high. These figures are from before hydrogen was tethered to the anions in the melt. The channel's gap, which the barrier for electrons subtracts, is unchecked, as are the density, the permittivity and the bonds.", "properties": {}}, "caveats": ["The barriers rest on the dipoles of the film's faces, which the potential and the assumed amount of hydrogen set, and the standard errors leave that out. The potential feels no long-range field, and nothing keeps a film unpolarised. So a stack's barriers are for the film's middle, between faces whose own can differ by 2 eV. An insulator that is grown on a sheet may meet it quite differently, and its screening of the sheet's gap isn't included.", "A stack has a gap if r²SCAN gives it over 0.3 eV at its one k-point. The others are averaged in, and the mean is unsound if they are the majority.", "By our own rule, a cell is partly crystallised if its cations' strongest Bragg peak is over half a perfect crystal's. Glassy ones have 0.15 to 0.4 of it, and some lie between.", "The hybrid's gaps of these glasses can miss those of real films by about 2 eV either way. Silica's is 9.9 eV against a measured 8.9 (Afanas'ev and Stesmans, 2000).", "The quick quench leaves defects in some films, such as molecules of water, or silicon with under four anions."], "this_stack": {"electron_barrier_ev": 1.788, "hole_barrier_ev": 0.311, "r2scan_gap_at_one_k_point_ev": 1.41}, "mean_of_all_stacks": {"electron_barrier_ev": 2.375, "hole_barrier_ev": -0.275, "percent_with_a_gap": 100.0}, "partly_crystallised": true, "strongest_bragg_peak_of_the_cations": 0.77, "closest_pair_across_without_hydrogen": {"atoms": "S–O", "angstrom": 2.74}, "hydrogens_on_no_anion": 0, "oxygens_with_two_or_more_hydrogens": 0, "quench_ps": 15.9, "structure_from_learned_potential": {"lattice_angstrom": [[10.97, 0.0, 0.0], [-5.485, 9.5, 0.0], [0.0, 0.0, 24.82]], "sites_fractional": [["W", 0.1627, 0.6655, 0.0485], ["S", 0.8263, 0.3306, 0.9889], ["S", 0.83, 0.3328, 0.113], ["W", 0.3272, 0.9957, 0.0498], ["S", 0.9952, 0.6642, 0.9853], ["S", 0.9965, 0.6659, 0.1117], ["W", 0.1618, 0.1642, 0.0492], ["S", 0.8285, 0.8315, 0.9855], ["S", 0.8286, 0.8307, 0.1116], ["W", 0.3288, 0.498, 0.0486], ["S", 0.9947, 0.1644, 0.9869], ["S", 0.9947, 0.1637, 0.1117], ["W", 0.4953, 0.8312, 0.0487], ["S", 0.162, 0.4976, 0.986], ["S", 0.1634, 0.5, 0.1112], ["W", 0.4949, 0.332, 0.0501], ["S", 0.1631, 0.9984, 0.986], ["S", 0.1606, 0.9972, 0.112], ["W", 0.6621, 0.6649, 0.0486], ["S", 0.3287, 0.3302, 0.9862], ["S", 0.3272, 0.3319, 0.112], ["W", 0.8275, 0.9966, 0.049], ["S", 0.4951, 0.6643, 0.9851], ["S", 0.4949, 0.6643, 0.1115], ["W", 0.6615, 0.1633, 0.0509], ["S", 0.3294, 0.832, 0.9859], ["S", 0.3285, 0.8301, 0.1123], ["W", 0.8289, 0.4995, 0.0497], ["S", 0.494, 0.1634, 0.9887], ["S", 0.4939, 0.1642, 0.113], ["W", 0.9947, 0.8309, 0.0485], ["S", 0.6615, 0.4969, 0.9865], ["S", 0.6623, 0.4995, 0.1123], ["W", 0.996, 0.3317, 0.0499], ["S", 0.6622, 0.0001, 0.9862], ["S", 0.6615, 0.9963, 0.1125], ["O", 0.6408, 0.2947, 0.884], ["O", 0.5874, 0.3463, 0.4352], ["N", 0.7842, 0.8953, 0.7611], ["Sc", 0.8995, 0.7204, 0.3757], ["Sc", 0.9, 0.5006, 0.7701], ["Sc", 0.1655, 0.533, 0.6514], ["O", 0.4199, 0.4529, 0.505], ["O", 0.2826, 0.5778, 0.5695], ["O", 0.3664, 0.3914, 0.3909], ["O", 0.2195, 0.6451, 0.2479], ["O", 0.0986, 0.2695, 0.5373], ["O", 0.5184, 0.5427, 0.6119], ["Mg", 0.0768, 0.6036, 0.3058], ["Sc", 0.8276, 0.8979, 0.5767], ["Sc", 0.9172, 0.9657, 0.6936], ["O", 0.4347, 0.7331, 0.8036], ["N", 0.9824, 0.8288, 0.71], ["Sc", 0.1481, 0.6704, 0.4342], ["Mg", 0.9914, 0.0299, 0.8089], ["O", 0.53, 0.6931, 0.4293], ["Sc", 0.2458, 0.9111, 0.3397], ["Sc", 0.4396, 0.9338, 0.8105], ["Sc", 0.5766, 0.5319, 0.4117], ["O", 0.9569, 0.3893, 0.6041], ["O", 0.5608, 0.991, 0.7209], ["Sc", 0.2321, 0.7558, 0.5574], ["Sc", 0.2196, 0.6148, 0.7709], ["Mg", 0.3403, 0.847, 0.6774], ["O", 0.3985, 0.1007, 0.7803], ["O", 0.7713, 0.6544, 0.4674], ["O", 0.1538, 0.708, 0.6366], ["O", 0.1146, 0.9475, 0.8189], ["Sc", 0.7477, 0.4187, 0.339], ["Sc", 0.4781, 0.2994, 0.5082], ["Mg", 0.8214, 0.4961, 0.4739], ["Mg", 0.6277, 0.4165, 0.8304], ["O", 0.6535, 0.2181, 0.642], ["O", 0.8621, 0.8934, 0.3884], ["O", 0.6792, 0.4218, 0.5418], ["O", 0.0856, 0.3505, 0.2151], ["O", 0.6179, 0.776, 0.5386], ["N", 0.1802, 0.4935, 0.4516], ["Sc", 0.1806, 0.9463, 0.7422], ["Sc", 0.9508, 0.3123, 0.2725], ["N", 0.0419, 0.6249, 0.5141], ["Sc", 0.3764, 0.3704, 0.7582], ["O", 0.8041, 0.5873, 0.8149], ["Sc", 0.8004, 0.0452, 0.3675], ["Mg", 0.444, 0.564, 0.8278], ["O", 0.087, 0.4221, 0.3343], ["Sc", 0.3107, 0.9812, 0.47], ["O", 0.874, 0.1525, 0.6855], ["O", 0.589, 0.9114, 0.3388], ["O", 0.3311, 0.9514, 0.8701], ["O", 0.397, 0.9518, 0.2825], ["Sc", 0.7636, 0.2299, 0.8524], ["O", 0.1872, 0.3418, 0.6503], ["Sc", 0.6557, 0.0277, 0.643], ["O", 0.8855, 0.4491, 0.2815], ["Mg", 0.3237, 0.4085, 0.5796], ["O", 0.7657, 0.2419, 0.3769], ["Sc", 0.955, 0.6928, 0.6486], ["Mg", 0.1432, 0.0934, 0.541], ["Mg", 0.8915, 0.1305, 0.4898], ["N", 0.7345, 0.2868, 0.7729], ["Sc", 0.7255, 0.2728, 0.5614], ["O", 0.3336, 0.2235, 0.5822], ["O", 0.2076, 0.0717, 0.358], ["O", 0.934, 0.5387, 0.4024], ["N", 0.2816, 0.7296, 0.362], ["N", 0.5285, 0.1332, 0.5211], ["O", 0.7846, 0.0939, 0.5719], ["Mg", 0.2866, 0.5086, 0.359], ["N", 0.937, 0.9591, 0.5025], ["Sc", 0.7378, 0.8325, 0.4594], ["Mg", 0.5613, 0.943, 0.5246], ["Sc", 0.561, 0.7632, 0.7366], ["Sc", 0.3811, 0.6206, 0.4883], ["N", 0.5573, 0.5787, 0.7486], ["N", 0.7085, 0.5777, 0.3521], ["Mg", 0.8467, 0.3654, 0.6756], ["Mg", 0.6665, 0.5972, 0.5522], ["Sc", 0.6349, 0.1678, 0.4412], ["O", 0.8527, 0.3163, 0.4903], ["N", 0.5431, 0.261, 0.3141], ["Sc", 0.7874, 0.69, 0.7544], ["N", 0.4464, 0.0443, 0.3995], ["O", 0.951, 0.1903, 0.7982], ["Sc", 0.246, 0.1774, 0.6588], ["Mg", 0.1358, 0.7994, 0.8552], ["Sc", 0.4946, 0.7153, 0.6126], ["O", 0.4456, 0.301, 0.6951], ["Sc", 0.4003, 0.2223, 0.3773], ["O", 0.796, 0.1245, 0.2925], ["Sc", 0.9809, 0.3592, 0.4029], ["O", 0.1263, 0.1569, 0.8716], ["O", 0.3091, 0.0256, 0.67], ["N", 0.4218, 0.3538, 0.8342], ["O", 0.6873, 0.8548, 0.6511], ["Sc", 0.5473, 0.1905, 0.7226], ["Mg", 0.0636, 0.2934, 0.7319], ["O", 0.2391, 0.4353, 0.7889], ["O", 0.267, 0.159, 0.4679], ["O", 0.108, 0.8507, 0.4342], ["N", 0.0026, 0.1843, 0.4154], ["N", 0.0833, 0.6068, 0.8284], ["N", 0.208, 0.9312, 0.547], ["Sc", 0.3117, 0.1253, 0.8502], ["Mg", 0.1065, 0.3173, 0.8468], ["N", 0.3529, 0.8029, 0.4824], ["O", 0.4368, 0.6041, 0.3042], ["Sc", 0.7606, 0.076, 0.7629], ["N", 0.6855, 0.9992, 0.4501], ["Sc", 0.989, 0.789, 0.5153], ["Mg", 0.2226, 0.3232, 0.454], ["O", 0.2653, 0.8203, 0.7539], ["Sc", 0.476, 0.8567, 0.4074], ["O", 0.9643, 0.3354, 0.8858], ["Mg", 0.5985, 0.4924, 0.6736], ["O", 0.1315, 0.1324, 0.731], ["O", 0.6451, 0.0326, 0.8328], ["N", 0.8005, 0.5323, 0.6965], ["O", 0.0499, 0.7652, 0.3221], ["N", 0.461, 0.9017, 0.6032], ["Sc", 0.0619, 0.0323, 0.4176], ["Sc", 0.0585, 0.4483, 0.5241], ["O", 0.3717, 0.6748, 0.6846], ["N", 0.0477, 0.4746, 0.7191], ["Sc", 0.3906, 0.0547, 0.5905], ["Sc", 0.3987, 0.7667, 0.2911], ["O", 0.0266, 0.0534, 0.6184], ["Sc", 0.5828, 0.0907, 0.3134], ["Sc", 0.9897, 0.2183, 0.61], ["N", 0.8618, 0.737, 0.5848], ["H", 0.5163, 0.2934, 0.2797], ["H", 0.1309, 0.304, 0.1992], ["H", 0.5238, 0.6022, 0.3072], ["H", 0.1999, 0.561, 0.2279], ["H", 0.6054, 0.2841, 0.9202], ["H", 0.0898, 0.1293, 0.9078], ["H", 0.9778, 0.3762, 0.9211], ["H", 0.0451, 0.5364, 0.8595]]}, "structure_after_r2scan": {"lattice_angstrom": [[10.97, 0.0, 0.0], [-5.485, 9.5, 0.0], [0.0, 0.0, 24.82]], "sites_fractional": [["W", 0.1395, 0.6616, 0.0633], ["S", 0.8062, 0.3275, 0.0019], ["S", 0.8068, 0.3268, 0.1277], ["W", 0.3059, 0.9934, 0.0636], ["S", 0.9716, 0.66, 0.0003], ["S", 0.9736, 0.6613, 0.1273], ["W", 0.1389, 0.1601, 0.0639], ["S", 0.8051, 0.8261, 0.0003], ["S", 0.8059, 0.8271, 0.1271], ["W", 0.3056, 0.4939, 0.064], ["S", 0.9726, 0.1592, 0.0005], ["S", 0.971, 0.1586, 0.1268], ["W", 0.4717, 0.8272, 0.0636], ["S", 0.1401, 0.4945, 0.0005], ["S", 0.1389, 0.4956, 0.1262], ["W", 0.4727, 0.3274, 0.0642], ["S", 0.1392, 0.9937, 0.0003], ["S", 0.1391, 0.9932, 0.1269], ["W", 0.639, 0.6601, 0.064], ["S", 0.3061, 0.3273, 0.0008], ["S", 0.3057, 0.3273, 0.1271], ["W", 0.8052, 0.9928, 0.0634], ["S", 0.4724, 0.6603, 0.0006], ["S", 0.4721, 0.6608, 0.1272], ["W", 0.6392, 0.1601, 0.0643], ["S", 0.3061, 0.8276, 1.0], ["S", 0.3054, 0.8272, 0.1271], ["W", 0.8062, 0.4942, 0.0645], ["S", 0.4728, 0.161, 0.0009], ["S", 0.472, 0.1599, 0.1273], ["W", 0.9721, 0.8268, 0.0636], ["S", 0.6396, 0.4937, 0.0009], ["S", 0.6393, 0.494, 0.1276], ["W", 0.9733, 0.3267, 0.064], ["S", 0.6387, 0.9942, 0.0004], ["S", 0.6389, 0.993, 0.1271], ["O", 0.6594, 0.3004, 0.8878], ["O", 0.5916, 0.3467, 0.4304], ["N", 0.7904, 0.9008, 0.758], ["Sc", 0.9077, 0.7236, 0.3712], ["Sc", 0.9031, 0.4982, 0.7653], ["Sc", 0.171, 0.5343, 0.6471], ["O", 0.431, 0.4582, 0.5018], ["O", 0.288, 0.5808, 0.5658], ["O", 0.3728, 0.3935, 0.3868], ["O", 0.2287, 0.6428, 0.2428], ["O", 0.104, 0.271, 0.5337], ["O", 0.5221, 0.5451, 0.6085], ["Mg", 0.0856, 0.6061, 0.3009], ["Sc", 0.8299, 0.8984, 0.5726], ["Sc", 0.9202, 0.9673, 0.6894], ["O", 0.4409, 0.736, 0.799], ["N", 0.9854, 0.8299, 0.7055], ["Sc", 0.1542, 0.6721, 0.429], ["Mg", 0.9973, 0.0362, 0.8047], ["O", 0.5356, 0.6949, 0.4251], ["Sc", 0.2533, 0.9133, 0.3348], ["Sc", 0.4481, 0.9361, 0.8058], ["Sc", 0.583, 0.5339, 0.4072], ["O", 0.9654, 0.3927, 0.6001], ["O", 0.5643, 0.994, 0.7191], ["Sc", 0.2353, 0.7564, 0.553], ["Sc", 0.2249, 0.611, 0.7674], ["Mg", 0.341, 0.8471, 0.6742], ["O", 0.3999, 0.1014, 0.7755], ["O", 0.7782, 0.657, 0.4625], ["O", 0.1573, 0.7093, 0.6328], ["O", 0.1183, 0.9509, 0.8144], ["Sc", 0.7558, 0.4213, 0.3328], ["Sc", 0.482, 0.3001, 0.503], ["Mg", 0.8275, 0.4984, 0.4696], ["Mg", 0.6401, 0.4075, 0.8278], ["O", 0.6592, 0.2195, 0.6388], ["O", 0.8692, 0.8958, 0.3842], ["O", 0.683, 0.4229, 0.5369], ["O", 0.11, 0.3408, 0.2168], ["O", 0.6207, 0.7785, 0.5347], ["N", 0.1857, 0.4948, 0.4474], ["Sc", 0.1839, 0.9511, 0.7369], ["Sc", 0.9594, 0.3141, 0.2686], ["N", 0.0454, 0.6256, 0.51], ["Sc", 0.3845, 0.371, 0.7554], ["O", 0.8107, 0.5871, 0.8114], ["Sc", 0.8058, 0.0448, 0.3627], ["Mg", 0.4593, 0.5704, 0.822], ["O", 0.0923, 0.4241, 0.3301], ["Sc", 0.3148, 0.9822, 0.465], ["O", 0.8777, 0.1551, 0.6826], ["O", 0.5954, 0.9116, 0.3341], ["O", 0.3356, 0.9525, 0.8656], ["O", 0.4042, 0.9517, 0.2774], ["Sc", 0.7723, 0.2295, 0.8507], ["O", 0.1926, 0.343, 0.6464], ["Sc", 0.6592, 0.0292, 0.6392], ["O", 0.8946, 0.4518, 0.2749], ["Mg", 0.3286, 0.41, 0.5752], ["O", 0.7713, 0.2431, 0.3718], ["Sc", 0.9588, 0.6934, 0.6439], ["Mg", 0.1467, 0.0939, 0.5368], ["Mg", 0.8965, 0.131, 0.4853], ["N", 0.7335, 0.2891, 0.7734], ["Sc", 0.7284, 0.2737, 0.5566], ["O", 0.3365, 0.224, 0.5783], ["O", 0.2158, 0.0748, 0.3528], ["O", 0.9405, 0.5404, 0.3977], ["N", 0.2886, 0.7304, 0.3572], ["N", 0.5338, 0.1346, 0.517], ["O", 0.7892, 0.0953, 0.5689], ["Mg", 0.2924, 0.5105, 0.355], ["N", 0.9405, 0.9599, 0.4991], ["Sc", 0.7423, 0.8339, 0.4549], ["Mg", 0.5643, 0.9447, 0.5202], ["Sc", 0.5673, 0.7669, 0.731], ["Sc", 0.3868, 0.6223, 0.4842], ["N", 0.5641, 0.583, 0.7442], ["N", 0.7167, 0.58, 0.3474], ["Mg", 0.854, 0.3677, 0.6695], ["Mg", 0.6665, 0.5957, 0.5475], ["Sc", 0.6419, 0.1706, 0.4363], ["O", 0.8573, 0.3171, 0.4858], ["N", 0.5513, 0.2635, 0.3084], ["Sc", 0.7934, 0.691, 0.7512], ["N", 0.4532, 0.0461, 0.3941], ["O", 0.9532, 0.1974, 0.797], ["Sc", 0.2501, 0.1816, 0.6542], ["Mg", 0.1484, 0.7982, 0.8402], ["Sc", 0.4971, 0.7166, 0.6083], ["O", 0.4504, 0.3035, 0.6914], ["Sc", 0.4087, 0.2259, 0.3719], ["O", 0.8048, 0.128, 0.2878], ["Sc", 0.9853, 0.3596, 0.3986], ["O", 0.1369, 0.1665, 0.8683], ["O", 0.3142, 0.0283, 0.6668], ["N", 0.4358, 0.3553, 0.8305], ["O", 0.6896, 0.856, 0.6483], ["Sc", 0.5516, 0.1936, 0.7186], ["Mg", 0.0687, 0.2937, 0.7288], ["O", 0.2465, 0.4346, 0.7862], ["O", 0.272, 0.1603, 0.4635], ["O", 0.1146, 0.8523, 0.4293], ["N", 0.0096, 0.1865, 0.4114], ["N", 0.087, 0.5942, 0.8262], ["N", 0.2132, 0.9333, 0.5425], ["Sc", 0.3144, 0.1227, 0.8449], ["Mg", 0.1084, 0.3254, 0.8449], ["N", 0.358, 0.8043, 0.4782], ["O", 0.4404, 0.6016, 0.2986], ["Sc", 0.7653, 0.0786, 0.7594], ["N", 0.6916, 0.0012, 0.4455], ["Sc", 0.992, 0.79, 0.5104], ["Mg", 0.2264, 0.3238, 0.449], ["O", 0.2611, 0.8185, 0.7539], ["Sc", 0.4827, 0.8584, 0.403], ["O", 0.9646, 0.3223, 0.8921], ["Mg", 0.6036, 0.4957, 0.6697], ["O", 0.1324, 0.1326, 0.7277], ["O", 0.6514, 0.0343, 0.8307], ["N", 0.8058, 0.5323, 0.6928], ["O", 0.0575, 0.7665, 0.317], ["N", 0.465, 0.9035, 0.6002], ["Sc", 0.0697, 0.0354, 0.4122], ["Sc", 0.0619, 0.4491, 0.5196], ["O", 0.3737, 0.6772, 0.682], ["N", 0.0526, 0.4735, 0.7151], ["Sc", 0.3945, 0.0568, 0.5867], ["Sc", 0.4087, 0.7689, 0.2872], ["O", 0.0296, 0.0547, 0.615], ["Sc", 0.5891, 0.0922, 0.3092], ["Sc", 0.9939, 0.2198, 0.6057], ["N", 0.8638, 0.7374, 0.5807], ["H", 0.5208, 0.2899, 0.2735], ["H", 0.1557, 0.2856, 0.2167], ["H", 0.5264, 0.5978, 0.3022], ["H", 0.2187, 0.554, 0.2307], ["H", 0.6138, 0.291, 0.9218], ["H", 0.099, 0.1328, 0.9038], ["H", 0.9777, 0.369, 0.926], ["H", 0.0399, 0.5355, 0.8597]]}, "definitions": "The barrier for holes is the channel's valence edge less the insulator's, and that for electrons is the insulator's conduction edge less the channel's. By our own rule, the glass's valence edge passes over one filled level for every 20 anions, which in oxides usually puts it 0.2 to 0.7 eV under the highest, and with nitrogen can put it further. Its conduction edge passes over up to as many empty levels that are spread over fewer than ten atoms.", "run_times": ["r²SCAN and HSE06 on the channel in our DFT code, 2 runs (3 to 12 atoms): 22 to 28 s each on 16 vCPUs (AMD EPYC, Intel Xeon).", "melt, quench and vibrations of the glass with PET-MAD, 6 runs (115 atoms): 1,819 to 2,523 s each on 4 vCPUs (AMD EPYC).", "r²SCAN relaxation of the glass in our DFT code, 6 runs (115 atoms): 99 to 1,086 s each on 16 vCPUs (AMD EPYC, Intel Xeon).", "levels of the glass in our DFT code, once with HSE06 and twice with dielectric-dependent PBE0, 6 runs (115 atoms): 257 to 547 s each on 16 vCPUs (AMD EPYC).", "melt and quench of the film with PET-MAD, 16 runs (142 atoms): 1,561 to 2,789 s each on 4 vCPUs (AMD EPYC).", "relaxation of the sheet on the film with PET-MAD and D3, 16 runs (178 atoms): 333 to 704 s each on 4 vCPUs (AMD EPYC).", "r²SCAN+rVV10 relaxation of the stack in our DFT code, 16 runs (178 atoms): 73 to 138 s each on 16 vCPUs (AMD EPYC, Intel Xeon)."]}